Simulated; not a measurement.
{"formula": "CsPrS2", "space_group": "R-3m", "property": "lattice thermal conductivity", "of": {"temperature_K": 600}, "method": {"name": "the phonons' Boltzmann equation with three-phonon, four-phonon and isotope scattering, and wave-like tunnelling between branches, on forces from r²SCAN+rVV10", "program": "Our DFT code, phono3py 4.13 and FourPhonon 1.3, with our own scripts for the force constants", "known_error": "In our tests near 300 K, some in PBEsol, crystals that were too anharmonic for this method or had imaginary modes came out at 0.3 to 4 times the measured value."}, "notes": ["The crystal is taken as perfectly ordered, and any mixing of its elements on one kind of site, as in a solid solution, would usually lower the conductivity, and greatly if their masses differ widely.", "Wavevectors q are in the reciprocal axes of the conventional cell.", "Our tests of these vibrations against measurement had no crystal with a partly filled 4f shell in the core.", "The remaining notes are on the crystal's structure and ground state.", "Pr is calculated as trivalent, with its 4f electrons held in the core, so their moment and levels are left out. Its PAW file is pslibrary's, regenerated with an added f projector that was set by agreement with VASP.", "The gap in r²SCAN+rVV10 is usually too narrow, but the 4f levels that are left out, above all Pr's and Tb's, can really lie inside a wide gap, and make the real one narrower still."], "caution": "Some of these results are doubtful; see the notes after them.", "structure": {"cell": {"a": 4.242, "c": 24.194}, "sites": [["Cs", "3a", 0, 0, 0], ["Pr", "3b", 0, 0, 0.5], ["S", "6c", 0, 0, 0.23]], "relaxed_in": "r²SCAN+rVV10", "starting_structure": "a calculated one from the Materials Project"}, "values": {"conductivity_W_per_m_K": null}, "ground_state": {"method": "r²SCAN+rVV10", "program": "our DFT code", "energy_above_hull_meV_per_atom": 0, "magnetic_order_without_4f_moments": "none"}, "notes_on_the_results": {"notes": ["The conductivity isn't settled, since in displacements as large as thermal motion's at 600 K the cubic forces are 30.9% of the harmonic ones, and we trust force constants of the lattice at rest only up to 30%. Its phonons' widths are on average 4.1% of their frequencies. The fitted force constants give no imaginary phonon.", "The solution itself came to 1.55 W/(m K), as a mean over directions. That and the figures below may be far off, and count as no values. In our tests, crystals that were too anharmonic mostly came out at 0.4 to 0.9 times their measured conductivities, but CuI at 4 times. The force constants were fitted to the forces in 108 randomly displaced supercells, with Born charges found by perturbation theory in our DFT code with r²SCAN.", "By direction, the solution came to 1.71 W/(m K) in the plane of a and b, and 1.22 along c.", "The heat capacity is 1.30 MJ/(m³ K). In displacements as large as classical thermal motion's, the cubic forces are 31% of the harmonic ones. The strongest bonds set that figure, which says little of a loosely held atom. Over all the modes, most of which carry little heat, the phonons' widths are on average 4.1% of their frequencies. Four-phonon collisions make 18% of the scattering of those that carry the heat.", "Half of the heat is carried by phonons below 47 cm⁻¹, and nine tenths below 112, in a spectrum that reaches 282 and whose widest gap runs from 143 to 163. Half is carried by free paths of over 9.1 nm, in modes that hold 3.0% of the heat capacity. Half is carried by phonons that are faster than 2.0 km/s, and half by those that live longer than 5.1 ps. These medians follow whichever modes still carry the heat, so more scattering can raise them.", "By frequency, in steps of 20 cm⁻¹ from zero, the shares of the heat are 14, 26, 21, 12, 11, 7, 3, 0 and 0%, with 5% above 180. By branch, counted from the lowest at each wavevector, the first 6 carry 24, 22, 17, 6, 17 and 8%, and the other 6 together 5%.", "These are the 8 modes with the largest shares of the heat on this mesh of 3,969 wavevectors, each with its number of equivalent wavevectors, its frequency, speed and lifetime, and their joint share: branch 3 at q = (1/21, 0, 0), ×6, 18 cm⁻¹, 4.2 km/s, 23 ps, 2.5%; branch 3 at q = (0, 0, 1/3), ×2, 19 cm⁻¹, 4.2 km/s, 56 ps, 2.4%; branch 2 at q = (1/21, 0, 1/3), ×6, 16 cm⁻¹, 2.5 km/s, 62 ps, 2.2%; branch 1 at q = (0, 1/21, 1/3), ×6, 15 cm⁻¹, 2.5 km/s, 60 ps, 2.1%; branch 2 at q = (1/21, 0, 0), ×6, 11 cm⁻¹, 2.6 km/s, 40 ps, 1.6%; branch 3 at q = (0, 1/21, 1/3), ×6, 25 cm⁻¹, 3.8 km/s, 18 ps, 1.5%; branch 1 at q = (1/21, 0, 1/3), ×6, 13 cm⁻¹, 1.9 km/s, 64 ps, 1.4%; branch 1 at q = (1/21, 1/21, 1/3), ×12, 20 cm⁻¹, 2.5 km/s, 19 ps, 1.1%. The modes nearest Γ also stand for the longer waves that the mesh misses, so their shares, and those of the lowest frequencies, depend on the mesh. The four-phonon rates are sampled at random, so the lifetime and share of a mode that is scattered mostly that way can be far off.", "It would be 27% higher without four-phonon scattering, the same with one isotope of each element, and 3% lower by relaxation times, which treat every collision as resisting the flow. Tunnelling between modes gives 6% of it, or 0.09 W/(m K), which is left out of the shares of the heat above. Our own correction for the longest sound waves, which phono3py's mesh samples poorly, gives 7% of the conductivity. In grains of 100 nm, whose walls scatter every phonon, it is 1.28 W/(m K), or 83% as much. That includes 0.09 W/(m K) of tunnelling, which was calculated again with the walls' scattering added to the modes' widths. Of the heat in those grains, tunnelling aside, half is carried below 55 cm⁻¹ and nine tenths below 120, and the lowest three branches carry 57%. With tunnelling, the conductivity within such a grain is 1.47 W/(m K) along a, 1.47 along b and 0.89 along c. Tunnelling isn't calculated again for the mean values without four-phonon scattering and with one isotope of each element, but is held at 0.09 W/(m K).", "By the fitted force constants, the lowest optical mode at Γ is 59 cm⁻¹, moving the atoms mostly perpendicular to c, with 60% of its kinetic energy on Cs and 34% on Pr; and the lowest mode of the waves that double the cell, at q = (0, 0, 3/2), is 40 cm⁻¹, moving the atoms mostly perpendicular to c, with 77% of its kinetic energy on Pr and 23% on S. Under 40 cm⁻¹ the fit can be off by tens of cm⁻¹, and can hide a weak instability. A mode can be low because its atoms are heavy, so these shares needn't show which atom is held most loosely.", "At 600 K its phonons are strongly damped. Heat then also shifts their frequencies, which is left out, and can change the value by a third or more. The 4f levels of Pr, which scatter phonons and hold heat in a real crystal, are left out.", "A separate calculation of its harmonic spectrum, by frozen waves, found no imaginary mode at its own wavevectors."]}, "run_times": {"this_property": ["Drawing of randomly displaced supercells: 1 s on 4 vCPUs (AMD EPYC).", "Our DFT code, r²SCAN+rVV10 single point, 58 runs: from 5 s (32 atoms, 6 k-points) to 21 s (32 atoms, 24 k-points) on 16 vCPUs (AMD EPYC), summing to 9.4 min.", "Our DFT code, r²SCAN+rVV10 single point, 54 runs: from 6 s (16 atoms, 2×2×2 k-mesh) to 20 s (24 atoms, 2×2×2 k-mesh) on 4 vCPUs (AMD EPYC), summing to 12 min.", "Our DFT code, r²SCAN DFPT permittivity and Born charges with their ground state (4 atoms, 196 k-points, 256-point k-mesh for the field's response in a reduced basis, 672-point k-mesh for the sum of the electric susceptibility): 2.2 min on 4 vCPUs (AMD EPYC).", "phono3py and FourPhonon, phonon Boltzmann transport with three-phonon scattering and randomly sampled four-phonon processes, after a fit of force constants to given forces (4 atoms, 3,969 three-phonon q-points): 3.5 min on 16 vCPUs (AMD EPYC).", "Together these used 4.4 vCPU-hours."]}}